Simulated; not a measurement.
{"formula": "Na3BaSr2Sb3", "space_group": "Amm2", "property": "orbital make-up of the electronic states", "method": {"name": "r²SCAN+rVV10, with Löwdin's projections of the states", "program": "our DFT code", "known_error": "In our tests on 61 crystals, our DFT code and VASP agreed within 0.05 eV on a centre and 1 point on a share nine times in ten, but another choice of orbitals often changes a share by 10 to 60% of itself, and typically moves a centre by 0.1 eV, or by 0.3 for an early metal's d and 0.7 for a metal's p."}, "notes": ["Our DFT code projects the states on free atoms' orbitals, made orthogonal by Löwdin's method, and our own script averages over energy, so counts and shares are approximate.", "A shell's centre is the mean energy of the middle 80% of its filled states, over all its element's atoms, and its marks are the means around their 10% and 90% points. Its count includes its share of the bonds, so a formally empty shell has one too.", "Energies are from the valence-band top, and states are counted down to −17 eV. A shell may have gaps between its marks, so its centre is a mean and needn't be a level. Weight in a distant band can pull a mark far out, and the centre too.", "The shares of the highest filled and the lowest empty state are means over any states that are degenerate with them. Those within 0.3 eV can differ, since a flatter band nearby can outweigh that state.", "The rest of the states lies in shells that aren't named, such as most elements' outer s, or in no orbital, as between the atoms. Most metals' empty p shells aren't projected on, so their neighbours' counts and shares take in part of that weight.", "The empty d shells of Ba and Sr are projected on for the shares, and not for the counts.", "The d shells of Ba and Sr are wide enough to take in part of the neighbours' states, so their weight in the filled states can be too high.", "These states are calculated without spin–orbit coupling, which would split Ba 5p and Sb 5p.", "The remaining notes are on the crystal's structure and ground state.", "The gap in r²SCAN+rVV10 is typically 20 to 30% too narrow, by our tests.", "With spin–orbit coupling a gap in r²SCAN+rVV10 is usually too narrow, so it needn't be nearer the real one than the gap without."], "values": {"filled_shells": {"Ba 5p": {"electrons_per_atom": 6.0, "centre_eV": -13.43, "lower_mark_eV": -13.5, "upper_mark_eV": -13.3}, "Sb 5s": {"electrons_per_atom": 1.8, "centre_eV": -7.97, "lower_mark_eV": -8.2, "upper_mark_eV": -7.5}, "Sb 5p": {"electrons_per_atom": 4.9, "centre_eV": -1.08, "lower_mark_eV": -2.1, "upper_mark_eV": -0.4}}, "shares_within_0.3_eV_of_the_valence_band_top_percent": {"Sb 5p": 82, "Sr 4d": 10, "Ba 5d": 4, "the rest": 3}, "shares_within_0.3_eV_of_the_conduction_band_bottom_percent": {"Sr 4d": 41, "Ba 5d": 41, "Sb 5p": 3, "Sb 5s": 1, "the rest": 15}, "shares_of_the_highest_filled_state_percent": {"Sb 5p": 88, "Sr 4d": 7, "Ba 5d": 3, "the rest": 2}, "shares_of_the_lowest_empty_state_percent": {"Sr 4d": 49, "Ba 5d": 36, "Sb 5s": 1, "Sb 5p": 1, "the rest": 13}}, "structure": {"cell": {"a": 4.913, "b": 14.52, "c": 8.222}, "sites": [["Na", "2a", 0, 0, 0], ["Na", "4d", 0, 0.1205, 0.3606], ["Ba", "2b", 0.5, 0, 0.6646], ["Sr", "4e", 0.5, 0.2083, 0.0353], ["Sb", "2b", 0.5, 0, 0.2338], ["Sb", "4d", 0, 0.1714, 0.7443]], "relaxed_in": "r²SCAN+rVV10", "starting_structure": "a calculated one from the Open Quantum Materials Database"}, "ground_state": {"method": "r²SCAN+rVV10", "program": "our DFT code", "energy_above_hull_meV_per_atom": 1, "magnetic_order": "none"}, "notes_on_the_results": {"notes": ["The highest energy at which Ba 5p holds most of the states is −13.29 eV, and the next band begins 4.75 eV above that."]}, "run_times": {"this_property": ["Our DFT code, r²SCAN+rVV10 single point with density of states, 2 runs (9 atoms, 80 k-points, 704-point k-mesh for the density of states): 24 to 26 s each on 16 vCPUs (AMD EPYC).", "Of these, the runs added for the analysis of the shells (methods run: r²SCAN+rVV10) used 6.9 vCPU-minutes.", "Of these, the runs added for the analysis of the band edges (methods run: r²SCAN+rVV10) used 6.4 vCPU-minutes.", "A calculation may also rest on runs that weren't added for it."]}}